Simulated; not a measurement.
{"formula": "CsAuP", "space_group": "Cmce", "property": "relaxed structure and formation energy", "method": {"name": "r²SCAN+rVV10", "program": "dft", "known_error": "On compounds with a large volume per atom in our tests, it missed measured formation enthalpies by 0.06 eV per atom and volumes by 1.7% on average. Its competing phases and elements may have used any of our builds. Put on one zero, their energies agreed within 0.13 meV per atom in nine of ten, but about one magnetic run in fifty ended in another state."}, "notes": ["A learned potential took the relaxation's first steps, and DFT finished it. No distortion of lower symmetry was looked for, except any that an order of spins or orbitals brings, so the crystal may be unstable against one.", "The values with spin–orbit coupling rest on a further run, with no atom moved. All the others leave it out.", "The hull is built from a list of measured and predicted phases of these elements, in the same method. Most of those were relaxed by a learned potential and then loosely by DFT, which in a few left the potential's cell as it was.", "In our tests the cohesive energies of 22 transition metals missed by 0.4 eV per atom on average, and a compound carries its elements' errors in proportion.", "The formation energy is relative to bcc Cs, fcc Au and black P (measured enthalpies usually start from red P or else from white P, which lies higher).", "Our list of phases has no other structure of this formula, so none was compared."], "caution": "Some of these results are doubtful; see the notes after them.", "values": {"formation_energy_eV_per_atom": -0.59, "energy_above_hull_meV_per_atom": 0, "cohesive_energy_eV_per_atom": 3.3, "band_gap_eV": 1.02, "gap_is_direct": false, "least_direct_gap_eV": 1.52, "density_g_per_cm3": 6.64, "volume_Å3_per_atom": 30.07, "magnetic_order": "none", "formation_energy_with_spin_orbit_eV_per_atom": -0.585, "band_gap_with_spin_orbit_eV": 0.97, "least_direct_gap_with_spin_orbit_eV": 1.45, "dimensions_of_bonding": 3, "is_polar": false, "nearest_neighbours_Å": {"P–P": 2.25, "Au–P": 2.38, "Cs–P": 3.47}, "neighbours": {"Cs": "4 P (1 at 3.47, 1 at 3.67 and 2 at 3.78 Å) and 4 Au (2 at 3.59 and 2 at 3.63 Å) [1 more P at 4.04 Å]", "Au": "2 P at 2.38 Å (179° apart)", "P": "1 P at 2.25 Å, 2 Au at 2.38 Å and 4 Cs (1 at 3.47, 1 at 3.67 and 2 at 3.78 Å)"}, "shortest_distances_of_other_pairs_Å": {"Au–Au": 3.39}, "lowest_mixture_of_other_formulas": [{"formula": "Cs3Au3P2", "space_group": "R-3m", "share_of_atoms": 0.593, "formation_energy_eV_per_atom": -0.598, "structure_is_from": "OQMD"}, {"formula": "CsAu2P", "space_group": "Cmcm", "share_of_atoms": 0.222, "formation_energy_eV_per_atom": -0.45, "structure_is_by_analogy": true}, {"formula": "Cs3P7", "space_group": "P4_1", "share_of_atoms": 0.185, "formation_energy_eV_per_atom": -0.55, "structure_is_from": "the Materials Project"}], "energy_above_that_mixture_meV_per_atom": -34}, "structure": {"cell": {"a": 6.782, "b": 12.759, "c": 8.342}, "sites": [["Cs", "8f", 0, 0.15, 0.1212], ["Au", "8e", 0.25, 0.4169, 0.25], ["P", "8f", 0, 0.0823, 0.5493]], "relaxed_in": "r²SCAN+rVV10", "before_relaxation": {"source": "a calculated one from the Alexandria database", "space_group": "Cmce", "cell": {"a": 7.083, "b": 13.152, "c": 8.33}, "sites": [["Cs", "8f", 0, 0.153, 0.1192], ["Au", "8e", 0.25, 0.4217, 0.25], ["P", "8f", 0, 0.0793, 0.5543]]}}, "notes_on_the_results": {"notes": ["The relaxed crystal is itself among the listed phases, one from Alexandria.", "No moments survive from a start with parallel spins.", "The band gap is indirect, from the zone-boundary point k = (0.5, 0.5, 0.5) to a point near k = (0, 0.75, 0.06). The least direct gap lies at a point near k = (0, 0.78, 0). Here k is in the reciprocal axes of the conventional cell.", "At its size, the gap in r²SCAN+rVV10 is typically 20 to 40% too narrow, by our tests, and can be under half the real one."]}, "run_times": {"relaxation_and_ground_state": ["The learned potential PET-MAD, first guess at the structure, which DFT may not use (12 atoms): 12 s on 4 vCPUs (Intel Xeon).", "r²SCAN+rVV10 single point, 3 runs (12 atoms): from 7 s (3×3×3 k-mesh) to 31 s (135 k-points) on 4 vCPUs, summing to 47 s.", "r²SCAN+rVV10 relaxation (12 atoms, 36 k-points, 7 steps): 18 s on 4 vCPUs (Intel Xeon 6975P-C).", "r²SCAN+rVV10 single point with band energies (12 atoms, 36 k-points, bands at 53 k-points): 14 s on 16 vCPUs (AMD EPYC).", "r²SCAN+rVV10 single point with band energies, 3 runs (12 atoms, 36 k-points): from 11 s (bands at 8 k-points) to 16 s (bands at 27 k-points) on 4 vCPUs (Intel Xeon), summing to 42 s.", "r²SCAN+rVV10+SOC single point with band energies (12 atoms, 3×3×3 k-mesh, bands at 14 k-points): 3 s on one H100 GPU.", "Together these used 12 vCPU-minutes and 3 s of an H100."]}}